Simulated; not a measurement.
{"formula": "V2O3", "space_group": "R-3c", "property": "relaxed structure and ground state", "method": {"name": "MS2", "program": "VASP 6.6.1", "in_general": "The crystal is relaxed with density functional theory in VASP, a plane-wave PAW code, using MS2, a meta-GGA functional, with spin. DFT starts from a learned potential's guess (PET-MAD or PET-OMat) where that lies near the starting structure, and from the starting structure too where the guess goes far. A few collinear magnetic orders are tried wherever a moment survives, and the relaxation keeps the starting symmetry unless such an order lowers it. All this is at 0 K, for perfectly ordered crystals, without zero-point energy, spin–orbit coupling, a Hubbard U or long-range dispersion forces. VASP gives the energies, forces and stresses, and our own optimiser moves the atoms and the cell, with the stress corrected for the finite cutoff. In our tests, runs on one structure settled in states up to 0.17 eV per atom apart, and volumes were up to 8% too small."}, "caution": "Some of these results are doubtful; see the notes after them.", "structure": {"cell": {"a": 5.016, "c": 13.852}, "sites": [["V", "12c", 0, 0, 0.1502], ["O", "18e", 0.3076, 0, 0.25]], "relaxed_in": "MS2", "starting_structure": "a measured one from the Crystallography Open Database", "before_relaxation": {"space_group": "R-3c", "cell": {"a": 4.942, "c": 14.016}, "sites": [["V", "12c", 0, 0, 0.1533], ["O", "18e", 0.3198, 0, 0.25]]}}, "values": {"volume_Å3_per_atom": 10.06, "density_g_per_cm3": 4.95, "formation_energy_eV_per_atom": -2.585, "band_gap_eV": 0.3, "least_direct_gap_eV": 0.49, "magnetic_order": "antiferromagnetic", "net_spin_moment_μB_per_formula_unit": 0.0, "largest_atomic_spin_moment_μB": 1.4}, "measured": ["Measured at an unlisted temperature: a = 4.942 Å and c = 14.016 Å (Rozier et al., Zeitschrift für anorganische und allgemeine Chemie 628, 1236, 2002; COD 1532124). The relaxed volume is 1.8% larger. In the measured cell, the relaxed fractional coordinates put every atom within 0.06 Å of its measured place."], "notes_on_the_results": {"notes": ["Relaxed V₂O₃: space group R-3c, 10 atoms in the primitive cell, 10.06 Å³ per atom, 4.95 g/cm³", "Neighbours: V has 6 O (3 at 1.97 and 3 at 2.07 Å) [VO₆ octahedron, angles 80 to 100°]. O has 4 V (2 at 1.97 and 2 at 2.07 Å). The shortest V–V distance is 2.76 Å.", "Formation energy: −2.585 eV per atom, from bcc V (space group Im-3m) and O₂ molecules.", "Magnetism: undecided, since the states that were compared may fill their orbitals differently. The results here are for the one that ends lowest, which is antiferromagnetic, with no net moment. Spins are parallel out to 2.76 Å, and opposed in 2/3 of the V–V pairs at 2.93 Å and in 2/3 at 3.44 Å. The spins form alternating (110) layers, 2.5 Å apart. The moments within atomic spheres, whose radii are about 0.4 of each atom's shortest bond and so grow with it, are V ±1.40 μB.", "This is the lowest state found from 13 collinear starts. On the structure relaxed from parallel spins, rougher runs with fewer k-points give the states these energies in meV per V, by the share of V–V pairs that are opposed: all at 2.77 Å, all at 2.94 Å and none at 3.71 Å, −818; this order (none at 2.77 Å, 2/3 at 2.94 Å and 2/3 at 3.71 Å), −814; all at 2.77 Å, 1/3 at 2.94 Å and 2/3 at 3.71 Å, −812; all at 2.77 Å, 2/3 at 2.94 Å and 1/3 at 3.71 Å, −812; parallel, 0. With each relaxed and with the full k-points, this state lies 34 meV per V below parallel spins. The order that is lowest in the list ends 6.4 meV per V above this one. The list leaves out further states, from −810 up. In the list, the state at 0 is a metal.", "Started afresh as the opposed orders were, parallel spins lie at −792 meV per V too, with another filling of the orbitals. So the differences from parallel spins in the list aren't couplings of the spins and aren't counted as such, and the order is in doubt.", "This order strains the crystal by up to 1.6% and shifts atoms by up to 0.04 Å, which is averaged out in the structure above. Before that averaging, V has 6 O at 1.95 to 2.09 Å.", "Band gap (MS2): 0.30 eV, indirect. The least direct gap is 0.49 eV. That is in the zone of the magnetic cell, which is twice as large as the crystal's primitive cell and folds its bands."], "on_the_method": {"caveats": ["Started afresh as the opposed orders were, parallel spins lie at −792 meV per V too, with another filling of the orbitals. So the differences from parallel spins in the list aren't couplings of the spins and aren't counted as such, and the order is in doubt."]}}, "run_times": {"this_calculation": ["VASP, MS2 single point, 9 runs (light settings): from 2.3 min (10 atoms, 162 k-points) to 26 min (10 atoms, 200 k-points, spin-polarised) on 4 vCPUs, summing to 76 min.", "VASP, MS2 single point, 21 runs (spin-polarised): from 3.2 min (10 atoms, 6×6×6 k-mesh) to 57 min (20 atoms, 96 k-points) on 16 vCPUs, summing to 6.8 h.", "The learned potential PET-OMat, finite-difference Hessian to precondition DFT's relaxation, 6 runs: from 11 s (20 atoms) to 16 s (10 atoms) on 4 vCPUs, summing to 73 s.", "VASP, MS2 relaxation, 9 runs (spin-polarised): from 7.2 min (10 atoms, 100 k-points, 4 steps) to 1.8 h (20 atoms, 50 k-points, 4 steps) on 16 vCPUs, summing to 6.9 h.", "VASP, MS2 single point with band energies (20 atoms, 108 k-points, bands at 224 k-points, spin-polarised): 69 min on 16 vCPUs (AMD EPYC).", "Together these used 242 vCPU-hours."]}}